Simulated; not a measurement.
{"formula": "Ca3AgAu3", "space_group": "Imm2", "property": "Mössbauer parameters", "of": {"nucleus": "197Au"}, "method": {"name": "r²SCAN", "program": "dft", "known_error": "Those of linear gold(I) were 11 to 38% too small, and those of square-planar gold(III) up to 1.9 mm/s off, most of all where the measured one is near zero."}, "notes": ["Spin–orbit coupling is left out, which can move the gradients at and beside Au. In our tests it moved some heavy elements' by next to nothing, and Bi's in Bi₂Se₃ by over half.", "The line was fitted to shifts from −1.47 to +2.45 mm/s, so one outside that range may be further off."], "structure": {"cell": {"a": 3.904, "b": 4.437, "c": 19.895}, "sites": [["Ca", "2a", 0, 0, 0], ["Ca", "2a", 0, 0, 0.3779], ["Ca", "2b", 0, 0.5, 0.1814], ["Ag", "2b", 0, 0.5, 0.7561], ["Au", "2a", 0, 0, 0.5335], ["Au", "2a", 0, 0, 0.8415], ["Au", "2b", 0, 0.5, 0.6207]], "relaxed_in": "r²SCAN", "starting_structure": "a calculated one from the Alexandria database"}, "values": {"sites": {"Au1": {"isomer_shift_mm_per_s": null, "quadrupole_splitting_mm_per_s": 2.26, "Vzz_1e21_V_per_m2": 21.3, "asymmetry": 0.11, "Vzz_axis": "along a"}, "Au2": {"isomer_shift_mm_per_s": null, "quadrupole_splitting_mm_per_s": 2.09, "Vzz_1e21_V_per_m2": 19.5, "asymmetry": 0.26, "Vzz_axis": "along a"}, "Au3": {"isomer_shift_mm_per_s": null, "quadrupole_splitting_mm_per_s": 2.35, "Vzz_1e21_V_per_m2": 21.1, "asymmetry": 0.55, "Vzz_axis": "along a"}}}, "ground_state": {"method": "r²SCAN", "program": "dft", "energy_above_hull_meV_per_atom": 41, "magnetic_order": "none"}, "notes_on_the_results": {"notes": ["The parameters are for atoms at rest. Velocities are for the γ ray of 77.3 keV. The splitting has the sign of eQVzz, for the ground level's tabulated quadrupole moment Q of +547 mb (Stone, IAEA, INDC(NDS)-0833, 2021). A site's number counts its element's sites in the structure's order.", "At Au1 the isomer shift comes out as +6.40 mm/s.", "At Au2 the isomer shift comes out as +6.49 mm/s.", "At Au3 the isomer shift comes out as +5.80 mm/s.", "By Löwdin's projections in the DFT code, Au1's d orbitals hold 9.72 electrons, and dxy + dx²−y² − (dxz + dyz)/2 − dz² is −0.02, with z along the axis of Vzz; Au2's d orbitals hold 9.73 electrons, and dxy + dx²−y² − (dxz + dyz)/2 − dz² is −0.02, with z along the axis of Vzz; Au3's d orbitals hold 9.74 electrons, and dxy + dx²−y² − (dxz + dyz)/2 − dz² is −0.01, with z along the axis of Vzz. These counts move charge from anions to cations, so they compare only between sites with like neighbours, and to about 0.03 electron. A positive imbalance makes Vzz more positive, but uneven p orbitals, which aren't counted, often outweigh it.", "The isomer shift is against a source in Pt, from the density at the nucleus by a straight line that is fitted to the measured shifts of 12 sites. It misses those by nearly a fifth of their range, so the shift isn't given as a value."]}, "run_times": {"this_property": ["r²SCAN single point with electric field gradients (7 atoms, 2,352 k-points): 2.8 min on 4 vCPUs (Intel Xeon).", "r²SCAN single point with electric field gradients on a coarser k-mesh as a check (7 atoms, 1,296 k-points): 2.2 min on 4 vCPUs (Intel Xeon).", "r²SCAN single point (7 atoms, 560 k-points): 47 s on 4 vCPUs (AMD EPYC).", "Together these used 23 vCPU-minutes."]}}